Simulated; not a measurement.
{"formula": "La3ScO6", "space_group": "R-3", "property": "band gap", "method": {"name": "HSE06, without phonons or spin–orbit coupling, but for the values that name the coupling", "program": "dft"}, "caution": "The crystal's structure or ground state is in some doubt; see the notes after the results.", "values": {"band_gap_eV": 5.64, "gap_type": "direct", "valence_top_at": "Γ", "conduction_bottom_at": "Γ", "least_direct_gap_eV": 5.64, "band_gap_with_spin_orbit_eV": 5.63}, "structure": {"cell": {"a": 10.007, "c": 11.427}, "sites": [["La", "18f", 0.0406, 0.2668, 0.2045], ["Sc", "3a", 0, 0, 0], ["Sc", "3b", 0, 0, 0.5], ["O", "18f", 0.027, 0.1814, 0.8865], ["O", "18f", 0.0309, 0.2025, 0.4056]], "relaxed_in": "r²SCAN", "starting_structure": "a calculated one from the Materials Project"}, "ground_state": {"method": "r²SCAN", "program": "dft", "energy_above_hull_meV_per_atom": 44, "band_gap_eV": 4.52, "magnetic_order": "none"}, "notes_on_the_results": {"notes": ["The gap with spin–orbit coupling is HSE06's, less the 0.01 eV that the coupling takes from the gap in r²SCAN on this structure.", "The remaining notes are on the crystal's structure and ground state.", "Learned potentials relaxed some other structures of this formula and put them higher, and DFT didn't calculate them, so one may still be lower."], "on_the_method": {"known_error": "In our tests on crystals other than halides to which it gave 4 to 6 eV, HSE06 missed 14 measured band gaps by 0.4 eV on average, nearly always too narrow, and 28 edges of absorption by as much, either way."}}, "run_times": {"this_property": ["HSE06 single point with band energies (20 atoms, 3×3×3 k-mesh, bands at 2 k-points): 88 s on 16 vCPUs (Intel Xeon).", "r²SCAN+SOC single point with band energies (20 atoms, 32 k-points, with a search for the band edges): 4.0 min on 16 vCPUs (AMD EPYC).", "Together these used 88 vCPU-minutes.", "Of these, the runs added for a study of the band edges with spin–orbit coupling used 65 vCPU-minutes."]}}